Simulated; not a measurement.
{"fragment": "CH3CHC", "formula": "C3H4", "face": "θ-CuAl₂(001)", "about": "Part of a network of reactions for the thermal atomic layer deposition of CuAl2 on itself. The slab was cut from the crystal at rev-vdW-DF2's lattice (a = 6.044, c = 4.870 Å), and is 7.1 Å thick, with its lowest 55% of atoms held and Al outermost. In rev-vdW-DF2 it had the lowest surface energy of 29 endings of 9 low-index faces that aren't polar, each in its smallest cell, at chemical potentials midway between those of the film's equilibria with its two neighbouring solids. In rev-vdW-DF2's tests of this slab with Cl, CO and an adatom, a finer k-mesh than the energies' moved an energy of adsorption by up to 0.07 eV (5.8%), a wider cell (where the site was the same) by 0.02 eV (1.8%), and more held layers by 0.10 eV (8.0%), where the percentages are of those energies' mean size. The film is taken to be this form of the crystal, though it may grow in another, or be amorphous.", "method": "Plane-wave PAW DFT. rev-vdW-DF2 made the structures and vibrations, from starts that learned potentials proposed, and r²SCAN+rVV10, optB88-vdW and RPBE are single points on those structures. optB88-vdW is close kin to rev-vdW-DF2, so their agreement shows little, and RPBE has no dispersion, so it binds large fragments too weakly. A star marks what is adsorbed. Each fragment is alone in its cell on a clean face, where a film that grows is crowded and rough. Energies are electronic, with no zero-point energy unless they say so. The slab is Al64Cu24, with its lowest 48 atoms held, in a cell of 1.46 nm² by 25 Å, with a dipole correction. Its k-mesh is 3×3 for structures and 3×3 for energies, which are extrapolated from a Gaussian smearing of 0.2 eV. Each energy had a search for lower electronic states. rev-vdW-DF2's also tested for a magnet, and the other methods have spin only where it found one. Free molecules and solids were relaxed in rev-vdW-DF2 too, in cells and meshes of their own, and each method has one cutoff for them and the slab. Atoms count as bonded within 1.22 times the sum of their covalent radii plus 0.1 Å, and hollows of different stacking aren't told apart. Wavenumbers are with the slab held still, so by the reduced mass the stretch of a bond to one of its atoms is too low, by up to about half where that atom is much the lighter.", "search": "The learned potential PET-MAD relaxed 112 starts, which were made by docking it at random sites. It then tried 64 changes to the lowest. Another learned potential relaxed 144 more starts. DFT relaxed 4 of the proposed structures.", "known_errors": ["Against 9 binding energies of H, O and small molecules on Ru, Rh and Ir, derived from measurements, the mean absolute error was 0.33 eV (29% of the mean size) in rev-vdW-DF2, 0.49 (43%) in r²SCAN+rVV10, 0.33 (29%) in optB88-vdW and 0.29 (25%) in RPBE. In rev-vdW-DF2, all of them were too strong. RPBE's error is mostly that of NH₃ and two alkanes, which it binds too weakly or not at all. In rev-vdW-DF2, 7 differences between them of over 0.2 eV (0.61 on average) were 25% off, and 100% had the right sign. So rev-vdW-DF2 missed our pass mark (0.2 eV and 25%, with differences under 50% off and 85% right in sign). Trends between faces are barely tested. No measured case had a halogen, a precursor or a large ligand, or was on Mo or a compound.", "A random 75 early fragments were searched again, about three times as hard and from another seed. In rev-vdW-DF2 that found a state over 0.1 eV lower (3% of a mean formation energy) in 6 of them, by at most 0.8 eV. The larger ones among them had had about 50 to 65 starts on PET-MAD, where later ones have 112."], "formation_energy_eV": {"reaction": "3 CH4(g) → CH3CHC* + 4 H2(g)", "rev-vdW-DF2": 2.75, "r²SCAN+rVV10": 3.02, "optB88-vdW": 2.64, "RPBE": 3.5, "range": "0.86 eV, 29% of their mean size (0.38 eV without RPBE)", "signs": "agree"}, "in_rev-vdW-DF2": {"bonded": "C to 3 Al; C to 1 Al", "bonds_to_the_slab_Å": {"C1–Al(s)": [1.99, 2.0, 2.34], "C2–Al(s)": [2.36]}, "own_bonds_Å": {"C1–C2": 1.39, "C2–H3": 1.1, "C2–C4": 1.51, "C4–H5": 1.1, "C4–H6": 1.1, "C4–H7": 1.1}, "bader_charge_e": -1.69, "bader_charges_e": {"C1": -1.5, "C2": -0.24, "H3": 0.01, "C4": 0.02, "H5": 0.02, "H6": -0.0, "H7": 0.01}, "work_function_eV": {"clean": 4.06, "with_it": 3.85}, "largest_move_of_a_slab_atom_Å": 0.42, "wavenumbers_cm-1": "94 94 155 229 241 357 406 598 755 901 992 1062 1258 1344 1400 1418 1445 2911 2922 2966 3003", "poses_and_their_eV_above_it_on_the_structures_mesh": [["C to 3 Al; C to 1 Al", 0.0], ["C to 3 Al; C to 1 Al", 0.08], ["C to 2 Al", 0.09], ["C to 3 Al; C to 1 Al", 0.12]], "structure_Å": "C1 0.00 0.00 1.23; C2 0.72 0.58 2.27; H3 1.65 0.10 2.61; C4 0.20 1.67 3.17; H5 -0.28 1.21 4.06; H6 -0.56 2.28 2.67; H7 1.01 2.32 3.54; Al(s) 0.65 -1.43 -0.01; Al(s) 1.56 1.43 0.23; Al(s) -1.51 0.73 0.18"}, "run_times": ["a search for a fragment's poses with the learned potential PET-MAD (95 atoms): 459 s on 16 vCPUs (AMD EPYC).", "relaxations with a learned potential, and not DFT (95 atoms): 20 s on one shared H100.", "rev-vdW-DF2 relaxation of a slab, 5 runs (88 to 95 atoms): 45 to 188 s each on 16 vCPUs (AMD EPYC).", "rev-vdW-DF2 single point on a slab, with a search for lower electronic states, 3 runs (88 to 95 atoms): 29 to 297 s each on 16 vCPUs (AMD EPYC).", "r²SCAN+rVV10 single point on a slab, with a search for lower electronic states, 2 runs (88 to 95 atoms): 110 to 112 s each on 16 vCPUs (AMD EPYC).", "optB88-vdW single point on a slab, with a search for lower electronic states, 2 runs (88 to 95 atoms): 32 to 55 s each on 16 vCPUs (AMD EPYC).", "RPBE single point on a slab, with a search for lower electronic states, 2 runs (88 to 95 atoms): 33 to 34 s each on 16 vCPUs (AMD EPYC).", "rev-vdW-DF2 force constants of an adsorbate by finite differences in the DFT code, 2 runs (95 atoms): 393 to 681 s each on 16 vCPUs (AMD EPYC)."]}